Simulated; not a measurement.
{"formula": "NaNb3Te4O16", "space_group": "P2_1/m", "property": "relaxed structure and formation energy", "method": {"name": "r²SCAN", "program": "dft", "known_error": "On oxides and halides in our tests, it missed measured formation enthalpies by 0.07 eV per atom and volumes by 1% on average. Its competing phases and elements may have used any of our builds. Put on one zero, their energies agreed within 0.13 meV per atom in nine of ten, but about one magnetic run in fifty ended in another state."}, "notes": ["A learned potential took the relaxation's first steps, and DFT finished it. No distortion of lower symmetry was looked for, except any that an order of spins or orbitals brings, so the crystal may be unstable against one.", "The values with spin–orbit coupling rest on a further run, with no atom moved. All the others leave it out.", "The hull is built from a list of measured and predicted phases of these elements, in the same method. Most of those were relaxed by a learned potential and then loosely by DFT, which in a few left the potential's cell as it was.", "In our tests the cohesive energies of 22 transition metals missed by 0.4 eV per atom on average, and a compound carries its elements' errors in proportion.", "A label such as Nb1 counts that element's sites, in the structure's order.", "The formation energy is relative to bcc Na, bcc Nb, trigonal Te and O₂ molecules.", "Our list of phases has no other structure of this formula, so none was compared.", "The gap in r²SCAN is typically 20 to 30% too narrow, by our tests."], "values": {"formation_energy_eV_per_atom": -1.961, "energy_above_hull_meV_per_atom": 0, "cohesive_energy_eV_per_atom": 5.08, "band_gap_eV": 2.44, "gap_is_direct": false, "least_direct_gap_eV": 2.46, "density_g_per_cm3": 5.19, "volume_Å3_per_atom": 14.23, "magnetic_order": "none", "formation_energy_with_spin_orbit_eV_per_atom": -1.952, "band_gap_with_spin_orbit_eV": 2.43, "least_direct_gap_with_spin_orbit_eV": 2.46, "dimensions_of_bonding": 3, "is_polar": false, "nearest_neighbours_Å": {"Te–O": 1.82, "Nb–O": 1.85, "Na–O": 2.48}, "neighbours": {"Na": "8 O at 2.48 to 2.84 Å", "Nb1 and Nb2": "6 O at 1.85 to 2.15 Å [NbO₆ octahedron, uneven bonds, angles 83 to 98°]", "Te1 and Te2": "3 O at 1.82 to 1.92 Å [TeO₃ trigonal pyramid]", "Te3": "4 O (2 at 1.88, 1 at 2.03 and 1 at 2.44 Å) [TeO₃ trigonal pyramid]", "Te4": "4 O (2 at 1.90, 1 at 2.02 and 1 at 2.19 Å)", "O1": "2 Te at 1.84 and 2.44 Å and 2 Na at 2.67 Å", "O2, O3, O4 and O11": "2 Nb at 1.85 to 1.99 Å (144 to 165° apart)", "O5": "2 Te at 2.02 and 2.03 Å (119° apart) and 2 Na at 2.48 Å", "O6": "2 Te at 1.82 and 2.19 Å (145° apart)", "O7": "1 Te at 1.92 Å, 1 Nb at 2.01 Å (Te–O–Nb 144°) and 1 Na at 2.84 Å", "O8 and O9": "1 Te at 1.90 to 1.91 Å and 1 Nb at 2.00 to 2.03 Å (Te–O–Nb 141 to 144°)", "O10": "1 Te at 1.88 Å, 1 Nb at 2.15 Å (Te–O–Nb 135°) and 1 Na at 2.51 Å"}, "shortest_distances_of_other_pairs_Å": {"Nb–Nb": 3.73, "Na–Na": 3.73, "Na–Nb": 3.75}, "lowest_mixture_of_other_formulas": [{"formula": "TeO2", "space_group": "P4_32_12", "share_of_atoms": 0.5, "formation_energy_eV_per_atom": -1.056, "structure_is_from": "the Materials Project"}, {"formula": "NaNb3O8", "space_group": "P2_1/c", "share_of_atoms": 0.5, "formation_energy_eV_per_atom": -2.847, "structure_is_by_analogy": true}], "energy_above_that_mixture_meV_per_atom": -9}, "measured": ["Measured at an unlisted temperature: a = 6.613 Å, b = 7.474 Å, c = 14.034 Å and β = 102.98° (Ok and Halasyamani, Inorganic Chemistry 44, 3919, 2005; COD 4343887). The relaxed volume is 1.1% larger. In the measured cell, the relaxed fractional coordinates put every atom within 0.08 Å of its measured place.", "Measured: volume 14.08 Å³/atom (diffraction)."], "structure": {"cell": {"a": 6.635, "b": 7.46, "c": 14.161, "beta": 102.9}, "sites": [["Na", "2a", 0, 0, 0], ["Nb", "2d", 0.5, 0, 0.5], ["Nb", "4f", 0.424, 0.0003, 0.2253], ["Te", "2e", 0.014, 0.25, 0.5025], ["Te", "2e", 0.0706, 0.25, 0.7883], ["Te", "2e", 0.5578, 0.25, 0.0011], ["Te", "2e", 0.9078, 0.25, 0.2253], ["O", "2e", 0.1932, 0.25, 0.9183], ["O", "2e", 0.357, 0.25, 0.1883], ["O", "2e", 0.4901, 0.25, 0.7607], ["O", "2e", 0.5787, 0.25, 0.5201], ["O", "2e", 0.8534, 0.25, 0.0793], ["O", "2e", 0.8761, 0.25, 0.3758], ["O", "4f", 0.1221, 0.5616, 0.2028], ["O", "4f", 0.2025, 0.0601, 0.4928], ["O", "4f", 0.2804, 0.5549, 0.7824], ["O", "4f", 0.3752, 0.5589, 0.0731], ["O", "4f", 0.4533, 0.0338, 0.3574]], "relaxed_in": "r²SCAN", "before_relaxation": {"source": "a measured one from the Crystallography Open Database", "space_group": "P2_1/m", "cell": {"a": 6.613, "b": 7.474, "c": 14.034, "beta": 102.98}, "sites": [["Na", "2a", 0, 0, 0], ["Nb", "2d", 0.5, 0, 0.5], ["Nb", "4f", 0.4256, 0.0008, 0.2257], ["Te", "2e", 0.0179, 0.25, 0.5035], ["Te", "2e", 0.0662, 0.25, 0.7871], ["Te", "2e", 0.5561, 0.25, 0.001], ["Te", "2e", 0.9078, 0.25, 0.2258], ["O", "2e", 0.1938, 0.25, 0.918], ["O", "2e", 0.3527, 0.25, 0.1865], ["O", "2e", 0.4879, 0.25, 0.7553], ["O", "2e", 0.5835, 0.25, 0.5246], ["O", "2e", 0.8509, 0.25, 0.0781], ["O", "2e", 0.8777, 0.25, 0.377], ["O", "4f", 0.1222, 0.5602, 0.2041], ["O", "4f", 0.2041, 0.0597, 0.493], ["O", "4f", 0.2795, 0.5568, 0.7818], ["O", "4f", 0.3785, 0.5601, 0.0745], ["O", "4f", 0.4536, 0.0401, 0.3573]]}}, "notes_on_the_results": {"notes": ["Through its 8 O, Na shares edges with 2 Na, 2 Nb and 4 Te, and corners with 4 Te. Through its 6 O, Nb1 shares corners with 4 Nb (Nb–O–Nb 148 to 165°) and 2 Te. Through its 6 O, Nb2 shares an edge with 1 Na, and corners with 3 Nb (Nb–O–Nb 144 to 165°) and 3 Te. Through its 3 to 4 O, each Te shares edges with 0 to 2 Na, and corners with 0 to 2 Na, 2 Nb and 1 to 2 Te (Te–O–Te 119 to 145°).", "The relaxed crystal is itself among the listed phases, one from the Materials Project, and the Materials Project or the COD lists a sample in its space group.", "No moments survive from a start with parallel spins.", "The band gap is indirect, from Γ to the zone-boundary point k = (0.5, 0, 0). The least direct gap lies at Γ. Here k is in the reciprocal axes of the conventional cell."]}, "run_times": {"relaxation_and_ground_state": ["The learned potential PET-MAD, first guess at the structure, which DFT may not use (48 atoms): 17 s on 4 vCPUs (AMD EPYC).", "r²SCAN single point, 2 runs (48 atoms): 16 s (16 k-points, spin-polarised) and 18 s (60 k-points) on 16 vCPUs (AMD EPYC).", "r²SCAN single point (48 atoms, 12 k-points): 19 s on 4 vCPUs (AMD EPYC).", "r²SCAN relaxation (48 atoms, 16 k-points, 10 steps): 32 s on 16 vCPUs (AMD EPYC).", "r²SCAN single point with band energies, 2 runs (48 atoms, 16 k-points): 18 s (bands at 21 k-points) and 35 s (bands at 52 k-points) on 16 vCPUs (AMD EPYC).", "r²SCAN+SOC single point with band energies (48 atoms, 12 k-points, bands at 12 k-points): 42 s on 16 vCPUs (AMD EPYC).", "Together these used 45 vCPU-minutes."]}}